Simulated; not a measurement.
{"formula": "CdZn4Te4Se", "space_group": "Imm2", "property": "relaxed structure and formation energy", "method": {"name": "r²SCAN+rVV10", "program": "dft", "known_error": "On compounds with a large volume per atom in our tests, it missed measured formation enthalpies by 0.06 eV per atom and volumes by 1.7% on average. Its competing phases and elements may have used any of our builds. Put on one zero, their energies agreed within 0.13 meV per atom in nine of ten, but about one magnetic run in fifty ended in another state."}, "notes": ["A learned potential took the relaxation's first steps, and DFT finished it. No distortion of lower symmetry was looked for, except any that an order of spins or orbitals brings, so the crystal may be unstable against one.", "The values with spin–orbit coupling rest on a further run, with no atom moved. All the others leave it out.", "The hull is built from a list of measured and predicted phases of these elements, in the same method. Most of those were relaxed by a learned potential and then loosely by DFT, which in a few left the potential's cell as it was.", "A label such as Zn1 counts that element's sites, in the structure's order.", "Our list of phases has no other structure of this formula, so none was compared.", "The gap in r²SCAN+rVV10 is typically 20 to 30% too narrow, by our tests.", "With spin–orbit coupling a gap in r²SCAN+rVV10 is usually too narrow, so it needn't be nearer the real one than the gap without."], "values": {"formation_energy_eV_per_atom": -0.576, "energy_above_hull_meV_per_atom": 13, "cohesive_energy_eV_per_atom": 2.65, "band_gap_eV": 1.56, "gap_is_direct": true, "least_direct_gap_eV": 1.56, "density_g_per_cm3": 5.69, "volume_Å3_per_atom": 28.1, "magnetic_order": "none", "formation_energy_with_spin_orbit_eV_per_atom": -0.569, "band_gap_with_spin_orbit_eV": 1.33, "least_direct_gap_with_spin_orbit_eV": 1.33, "dimensions_of_bonding": 3, "is_polar": true, "nearest_neighbours_Å": {"Zn–Se": 2.45, "Zn–Te": 2.63, "Cd–Se": 2.65}, "neighbours": {"Cd": "2 Se at 2.65 Å and 2 Te at 2.81 Å [CdSe₂Te₂ tetrahedron, angles 104 to 111°]", "Zn1": "4 Te (2 at 2.63 and 2 at 2.64 Å) [ZnTe₄ tetrahedron]", "Zn2": "1 Se at 2.45 Å and 3 Te (2 at 2.63 and 1 at 2.65 Å) [ZnSeTe₃ tetrahedron]", "Te1": "3 Zn at 2.63 Å and 1 Cd at 2.81 Å", "Te2": "4 Zn (1 at 2.63, 2 at 2.64 and 1 at 2.65 Å)", "Se": "2 Zn at 2.45 Å and 2 Cd at 2.65 Å"}, "lowest_mixture_of_other_formulas": [{"formula": "ZnTe", "space_group": "F-43m", "share_of_atoms": 0.6, "formation_energy_eV_per_atom": -0.534, "structure_is_from": "the Materials Project"}, {"formula": "CdTe", "space_group": "F-43m", "share_of_atoms": 0.2, "formation_energy_eV_per_atom": -0.517, "structure_is_from": "the Materials Project"}, {"formula": "ZnSe", "space_group": "F-43m", "share_of_atoms": 0.2, "formation_energy_eV_per_atom": -0.828, "structure_is_from": "the Materials Project"}], "energy_above_that_mixture_meV_per_atom": 13}, "structure": {"cell": {"a": 4.304, "b": 21.417, "c": 6.097}, "sites": [["Cd", "2a", 0, 0, 0], ["Zn", "4d", 0, 0.2029, 0.0334], ["Zn", "4d", 0, 0.4032, 0.0313], ["Te", "4d", 0, 0.1029, 0.2845], ["Te", "4d", 0, 0.3027, 0.2844], ["Se", "2b", 0, 0.5, 0.2459]], "relaxed_in": "r²SCAN+rVV10", "before_relaxation": {"source": "a calculated one, made by putting other elements into a structure from the Materials Project or the Crystallography Open Database and relaxing it with the learned potential PET-OMat", "space_group": "Imm2", "cell": {"a": 4.377, "b": 21.799, "c": 6.195}, "sites": [["Cd", "2a", 0, 0, 0], ["Zn", "4d", 0, 0.2028, 0.033], ["Zn", "4d", 0, 0.4031, 0.0304], ["Te", "4d", 0, 0.1029, 0.2838], ["Te", "4d", 0, 0.3027, 0.2834], ["Se", "2b", 0, 0.5, 0.2459]]}}, "notes_on_the_results": {"notes": ["Through its 2 Te and 2 Se, Cd shares corners with 2 Cd (Cd–Se–Cd 108°) and 10 Zn. Through its 4 Te, Zn1 shares corners with 1 Cd and 11 Zn (Zn–Te–Zn 107 to 112°). Through its 3 Te and 1 Se, Zn2 shares corners with 4 Cd and 8 Zn (Zn–Se/Te–Zn 109 to 115°).", "The formation energy is relative to hcp Cd, hcp Zn, trigonal Te and trigonal Se.", "No moments survive from a start with parallel spins.", "The band gap is direct, at Γ."]}, "run_times": {"relaxation_and_ground_state": ["The learned potential PET-MAD, first guess at the structure, which DFT may not use (10 atoms): 14 s on 4 vCPUs (AMD EPYC).", "r²SCAN+rVV10 single point, 3 runs (10 atoms): from 9 s (25 k-points) to 33 s (200 k-points) on 4 vCPUs, summing to 61 s.", "r²SCAN+rVV10 relaxation (10 atoms, 36 k-points, 5 steps): 18 s on 4 vCPUs (AMD EPYC).", "r²SCAN+rVV10 single point with band energies, 2 runs (10 atoms, 36 k-points): 9 s (bands at 4 k-points) and 29 s (bands at 60 k-points) on 4 vCPUs.", "r²SCAN+rVV10+SOC single point with band energies (10 atoms, 25 k-points, bands at 8 k-points): 44 s on 4 vCPUs (Intel Xeon 6975P-C).", "r²SCAN+rVV10+SOC single point with band energies (10 atoms, 25 k-points, with a search for the band edges over many further k-points): 19 s on 16 vCPUs (AMD EPYC).", "Together these used 17 vCPU-minutes."]}}